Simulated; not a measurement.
{"formula": "TiW7", "space_group": "P4/mmm", "property": "dilute substitutional solute", "of": {"solute": "Pd"}, "method": {"name": "r²SCAN supercell, relaxed in a fixed cell and corrected for its strain", "program": "dft", "known_error": "In pure non-magnetic metals, plain r²SCAN missed 22 measured heats of solution by 0.13 eV on average and up to 0.5, 32 changes of volume by 0.6 Å³ and up to 3.8, with transition metals' the worst, and 18 bindings with a vacancy by 0.07 eV and up to 0.2, and all three heats at saturation were 0.3 to 0.7 eV too high; no compound was checked."}, "notes": ["One atom of Pd took the place of one of W or Ti in a supercell of 64 atoms that repeats every 11.0 Å, and the atoms were relaxed in the fixed cell. Each of five unlike sites was calculated.", "An element's sites are numbered in the order in which the structure lists them.", "The values leave out spin–orbit coupling."], "structure": {"cell": {"a": 4.474, "c": 6.326}, "sites": [["Ti", "1a", 0, 0, 0], ["W", "1b", 0, 0, 0.5], ["W", "1c", 0.5, 0.5, 0], ["W", "1d", 0.5, 0.5, 0.5], ["W", "4i", 0, 0.5, 0.2507]], "relaxed_in": "r²SCAN", "starting_structure": "a calculated one from the Open Quantum Materials Database"}, "values": {"replaces": "W", "site": ["W", "4i", 0, 0.5, 0.2507], "heat_of_solution_from_its_element_eV": 1.07, "chemical_potential_of_the_replaced_atom_for_that_heat_from_its_element_eV": -0.03, "heat_of_solution_at_saturation_eV": 1.87, "change_of_volume_Å3_per_solute_atom": -0.1}, "ground_state": {"method": "r²SCAN", "program": "dft", "energy_above_hull_meV_per_atom": 0, "magnetic_order": "none"}, "notes_on_the_results": {"notes": ["Its heat of solution on W4 is 1.07 eV, counted from fcc Pd (space group Fm-3m, ferromagnetic in r²SCAN, unlike the real metal; the moments lower that metal by about 10 meV per Pd atom). That is for the growth of the host that favours the solute most, with a chemical potential, counted from the element at 0 K, of −0.03 eV for W, in equilibrium with solid TiW₅ (structure by analogy). The heat would be 1.62 eV on W3, 1.75 eV on Ti, 1.82 eV on W1 and 1.88 eV on W2, in the growth that favours each. At saturation the heat on W4 is 1.87 eV, with chemical potentials, counted from the elements at 0 K, of −0.79 eV for Pd and −0.02 eV for W, in equilibrium with solid TiW₈ from OQMD and solid Ti₃Pd₅ from the Materials Project. That heat depends on how stable solid TiW₈ really is, for which only a predicted structure was used. The higher the heat at saturation, the less dissolves.", "With the Pd on W4, relaxing moves the nearest atoms: 12 W by 0.01 Å outwards on average; 2 Ti by 0.01 Å outwards. The Pd ends 0.07 Å off the site, and as nearest neighbours has 2 Ti at 2.71 Å and 12 W at 2.76 to 3.19 Å. By the cell's stress and the host's bulk modulus, each atom of Pd would hardly change the crystal's volume, by −0.1 Å³. The Pd has next to no moment.", "On W3 the Pd would change the volume by −0.4 Å³, and has 14 W at 2.76 to 3.14 Å. On Ti it would change the volume by +0.3 Å³, and has 14 W at 2.76 to 3.15 Å. On W1 it would change the volume by −0.4 Å³, and has 12 W at 2.76 to 3.14 Å and 2 Ti at 3.15 Å. On W2 it would change the volume by −0.3 Å³, and has 10 W at 2.77 to 3.14 Å and 4 Ti at 3.15 Å.", "No site between the atoms was calculated. Each cell was relaxed again after the Pd had been pushed 0.3 Å off its place, so that no symmetry could hold it. That gained no more than 0.02 eV. A lower form may still have been missed. Zero-point motion and the entropy of vibrations are left out."]}, "run_times": {"this_property": ["Choice of a supercell: 4 s on 16 vCPUs (AMD EPYC).", "r²SCAN single point (8 atoms, 1,536 k-points): 12 s on 4 vCPUs (Intel Xeon 6975P-C).", "r²SCAN single point, 2 runs (8 atoms, 1,536 k-points): 26 to 27 s each on 4 vCPUs (AMD EPYC).", "r²SCAN single point, 10 runs (64 atoms): from 40 s (3×3×3 k-mesh, spin-polarised) to 3.4 min (192 k-points) on 16 vCPUs (AMD EPYC), summing to 13 min.", "r²SCAN relaxation in a fixed cell, 15 runs (64 atoms, 3×3×3 k-mesh): from 25 s (5 steps) to 3.0 min (6 steps) on 16 vCPUs, summing to 19 min.", "Together these used 8.6 vCPU-hours.", "Its runs, timed or not, include those on the perfect crystal, but not any shared ones behind its elements' energies and its competing phases."]}}